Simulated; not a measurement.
{"formula": "MgHgSn2As4", "space_group": "I-4", "property": "phonon spectrum", "method": {"name": "harmonic phonons by finite displacements in r²SCAN+rVV10", "program": "The DFT code for the forces and phonopy 4.13 for the interpolation, with our own scripts for the force constants and sums", "known_error": "In our tests of r²SCAN on insulators without moments, the highest optical frequency at Γ, without any longitudinal shift, was typically 1.3% from the measured one (91 crystals) and the entropy at 298 K 1.2% (62), with nine in ten within about 6 and 4%, but one soft polar mode was 30% too low."}, "notes": ["The force constants are from frozen waves at 4 distinct wavevectors, on a superlattice that is at least 12 Å across.", "The band gap in r²SCAN+rVV10 is too small for Born charges, so the LO–TO splitting is left out near Γ, and the top of each band of modes may be too low. So may the highest frequency, and any gap between the bands may be too wide or not be real.", "The sums over the modes are given whether or not the crystal survives to each temperature, and leave out anharmonicity and thermal expansion.", "An instability between the calculated wavevectors could be missed, as could a weak one to a uniform strain.", "The Debye temperature is that of a Debye spectrum with the same mean frequency, and can lie far from the usual one, which rests on the sound waves.", "The dispersion's lines are in the reciprocal axes of the conventional cell, and run from Γ up to the wave that doubles the primitive cell. A point with * is interpolated, which is least sure for the lowest branches, and can make a real mode imaginary. Without the LO–TO splitting, its longitudinal modes may be too low at ζ = 0, and any interpolated point is less sure.", "Wavevectors q are in the reciprocal axes of the conventional cell.", "The values leave out spin–orbit coupling.", "The remaining notes are on the crystal's structure and ground state.", "The ground state's two gaps alone don't show whether spin–orbit coupling has inverted the bands."], "caution": "Some of these results are doubtful; see the notes after them.", "structure": {"cell": {"a": 6.095, "c": 11.921}, "sites": [["Mg", "2a", 0, 0, 0], ["Hg", "2c", 0, 0.5, 0.25], ["Sn", "2b", 0, 0, 0.5], ["Sn", "2d", 0, 0.5, 0.75], ["As", "8g", 0.2467, 0.2518, 0.8766]], "relaxed_in": "r²SCAN+rVV10", "starting_structure": "a calculated one from the Open Quantum Materials Database"}, "values": {"has_imaginary_modes": false, "highest_frequency_cm-1": 296, "optical_frequencies_at_gamma_cm-1": [36, 36, 43, 79, 79, 89, 147, 147, 160, 174, 181, 194, 208, 208, 211, 226, 226, 231, 287, 287, 293], "frequencies_at_zone_boundary_cm-1": {"q = (0, 0, 1)": [28, 28, 32, 52, 52, 59, 59, 69, 92, 121, 152, 152, 177, 193, 196, 217, 217, 224, 225, 225, 230, 287, 287, 296], "q = (1/2, 1/2, 0)": [29, 30, 34, 46, 47, 56, 68, 76, 119, 138, 140, 158, 169, 191, 192, 214, 215, 221, 221, 226, 229, 287, 288, 294], "q = (1/2, 0, 1/2)": [32, 37, 40, 51, 61, 66, 80, 92, 100, 128, 140, 146, 170, 180, 188, 207, 215, 222, 227, 230, 231, 281, 292, 294]}, "dispersion_cm-1": {"(ζ, 0, 0)": {"ζ = 0": [0, 0, 0, 36, 36, 43, 79, 79, 89, 147, 147, 160, 174, 181, 194, 208, 208, 211, 225, 225, 231, 287, 287, 293], "ζ = 1/4*": [25, 30, 34, 42, 49, 55, 70, 80, 95, 140, 144, 157, 173, 179, 189, 208, 211, 214, 226, 227, 231, 285, 290, 292], "ζ = 1/2*": [31, 38, 39, 54, 60, 64, 78, 90, 103, 132, 135, 148, 170, 179, 187, 208, 216, 221, 228, 230, 231, 281, 292, 294], "ζ = 3/4*": [33, 33, 35, 55, 58, 61, 68, 77, 101, 122, 144, 150, 176, 183, 190, 213, 221, 224, 227, 228, 230, 287, 291, 292], "ζ = 1": [28, 28, 32, 52, 52, 59, 59, 69, 92, 121, 152, 152, 177, 193, 196, 217, 217, 224, 225, 225, 230, 287, 287, 296]}, "(ζ, ζ, 0)": {"ζ = 0": [0, 0, 0, 36, 36, 43, 79, 79, 89, 147, 147, 160, 174, 181, 194, 208, 208, 211, 225, 225, 231, 287, 287, 293], "ζ = 1/8*": [20, 21, 31, 37, 43, 47, 72, 79, 94, 143, 145, 160, 174, 180, 192, 208, 210, 212, 225, 226, 231, 288, 288, 292], "ζ = 1/4*": [31, 32, 37, 43, 51, 64, 68, 76, 99, 138, 141, 159, 172, 182, 190, 208, 214, 215, 225, 228, 230, 287, 288, 292], "ζ = 3/8*": [30, 33, 35, 47, 55, 59, 65, 76, 111, 137, 141, 158, 171, 187, 192, 210, 215, 218, 225, 226, 229, 288, 288, 292], "ζ = 1/2": [29, 30, 34, 46, 47, 56, 68, 76, 119, 138, 140, 158, 169, 191, 192, 214, 215, 221, 221, 226, 229, 287, 288, 294]}, "(0, 0, ζ)": {"ζ = 0": [0, 0, 0, 36, 36, 43, 79, 79, 89, 147, 147, 160, 174, 181, 194, 208, 208, 211, 225, 225, 231, 287, 287, 293], "ζ = 1/4*": [11, 11, 25, 38, 38, 43, 76, 76, 87, 148, 148, 155, 175, 184, 193, 209, 209, 214, 225, 225, 230, 287, 287, 294], "ζ = 1/2*": [21, 21, 35, 41, 41, 55, 71, 71, 81, 145, 150, 150, 176, 189, 192, 212, 212, 220, 225, 225, 230, 287, 287, 295], "ζ = 3/4*": [27, 27, 33, 46, 46, 64, 64, 70, 81, 131, 151, 151, 177, 193, 194, 216, 216, 224, 225, 225, 230, 287, 287, 296], "ζ = 1": [28, 28, 32, 52, 52, 59, 59, 69, 92, 121, 152, 152, 177, 193, 196, 217, 217, 224, 225, 225, 230, 287, 287, 296]}}, "density_of_states": {"bin_width_cm-1": 20, "percent_of_modes": [0, 13, 9, 10, 3, 2, 5, 8, 6, 7, 10, 15, 0, 0, 12]}, "mean_frequency_cm-1": 154, "mean_frequency_by_element_cm-1": {"Mg": 244, "Hg": 61, "Sn": 133, "As": 164}, "debye_temperature_of_the_mean_frequency_K": 295, "widest_gap_cm-1": 50, "branch_groups": [{"branches": 12, "range_cm-1": [0, 160], "kinetic_energy_percent": {"As": 40, "Sn": 31, "Hg": 24}}, {"branches": 3, "range_cm-1": [168, 196], "kinetic_energy_percent": {"As": 91}}, {"branches": 6, "range_cm-1": [207, 231], "kinetic_energy_percent": {"As": 61, "Sn": 37}}, {"branches": 3, "range_cm-1": [281, 296], "kinetic_energy_percent": {"Mg": 74, "As": 25}}], "zero_point_energy_meV_per_atom": 28.6, "vibrational_free_energy_meV_per_atom": {"50 K": 27, "100 K": 21, "200 K": -3, "298 K": -38, "600 K": -188, "1000 K": -446}, "vibrational_entropy_J_per_K_mol_atoms": {"50 K": 7.0, "100 K": 15.9, "200 K": 29.5, "298 K": 38.6, "600 K": 55.5, "1000 K": 68.1}, "isochoric_heat_capacity_J_per_K_mol_atoms": {"50 K": 9.2, "100 K": 16.5, "200 K": 22.0, "298 K": 23.5, "600 K": 24.6, "1000 K": 24.8}, "isochoric_specific_heat_at_298_K_J_per_g_K": 0.247, "mean_on_site_force_constant_N_per_m": {"Mg": 95, "Hg": 72, "Sn": 163, "As": 141}, "rms_displacement_along_one_axis_at_298_K_Å": {"Mg": 0.128, "Hg": 0.159, "Sn": 0.108, "As": 0.113}, "rms_displacement_along_one_axis_at_0_K_Å": {"Mg": 0.062, "Hg": 0.045, "Sn": 0.04, "As": 0.044}, "rms_displacement_by_axis_at_298_K_Å": {"Mg": {"c": 0.131, "perpendicular to c": 0.127}, "Hg": {"c": 0.164, "perpendicular to c": 0.156}, "Sn": {"c": 0.105, "perpendicular to c": 0.11}, "As": {"c": 0.115, "perpendicular to c": 0.111}}}, "ground_state": {"method": "r²SCAN+rVV10", "program": "dft", "energy_above_hull_meV_per_atom": 13, "magnetic_order": "none"}, "notes_on_the_results": {"notes": ["With so small a gap the electrons are smeared by 0.15 eV, as a metal's are, which can put some of them across it.", "The zone's boundary is listed only where a wave doubles the cell. The softest mode there has 76% of its kinetic energy on Hg and 19% on As, and moves the atoms mostly perpendicular to c. Hg moves furthest.", "The remaining notes are on the crystal's structure and ground state.", "In r²SCAN+rVV10, a gap as narrow as this crystal's is often half the real one, or less."]}, "run_times": {"this_property": ["r²SCAN+rVV10 single point, 59 runs: from 16 s (8 atoms, 8×8×8 k-mesh) to 2.5 min (16 atoms, 256 k-points) on 16 vCPUs, summing to 52 min.", "phonopy, phonon spectrum and thermal properties from given force constants (8 atoms): 2 s on 4 vCPUs (AMD EPYC).", "phonopy, phonon density of states from given force constants (8 atoms): 2 s on 4 vCPUs (AMD EPYC).", "phonopy, phonon dispersion from given force constants (8 atoms): 2 s on 4 vCPUs (AMD EPYC).", "Together these used 14 vCPU-hours."]}}